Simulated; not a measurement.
{"material": "amorphous Al₀.₅Si₀.₅N₁.₁₇ on 4H-SiC", "family": "amorphous insulators on GaN and silicon carbide", "design": {"channel": "4H-SiC", "host": "Al", "guest": "Si", "share": 0.5, "nitrogen": 1}, "what": "one periodic stack of amorphous Al₀.₅Si₀.₅N₁.₁₇ and 4H-SiC(0001), with two interfaces", "formula": "Al30C120H24N78Si150", "method": "Quenched from the melt with the learned potential PET-MAD, and partly relaxed in r²SCAN with the channel's inner planes held. The barriers use this stack's line-up, HSE06 edges for the channel, and dielectric-dependent PBE0 edges for the vibrating glass. The channel is two mirrored halves, whose backs are capped with hydrogen and face each other across a gap.", "check_against_measurements": {"summary": "Barriers for holes were compared with 18 photoemission values from three groups, mostly of simple oxides on GaN. A change of insulator within one group's values was 0.63 eV off, against 1.03 eV for predicting no change, but among the metal oxides alone it was hardly better than predicting no change. Barriers for electrons failed the same check (1.6 eV off, no better than no change), and oxynitrides, the interface's own dipole and the other properties are unchecked.", "properties": {"barrier for holes": {"bar": "missed, with an error in a change of 0.63 eV, where 0.5 was allowed and predicting no change gives 1.03", "least_change_taken_as_resolved": "0.65 eV"}}, "failed": {"barrier for electrons": "an error in a change of 1.63 eV, against a bar of 0.50 and 1.60 for predicting no change"}}, "known_limit": "Against 12 measured cases on GaN and SiC, ten of this method's conduction edges were within about 0.8 eV, as often high as low. MgO's was about 3 eV too low, and that of an oxide of Al and Ti 1.5 eV too high. So a change in the barrier for electrons between insulators was no better than predicting none.", "caveats": ["By our own rule, a cell is partly crystallised if its cations' strongest Bragg peak is over half a perfect crystal's. Glassy ones have 0.15 to 0.4 of it, and some lie between.", "The hybrid's gaps of these glasses can miss those of real films by about 2 eV either way. Silica's is 9.9 eV against a measured 8.9 (Afanas'ev and Stesmans, 2000), and MgO's barriers on GaN are 2.3 eV for holes and 0.1 for electrons, against a measured 1.2 and 2.8 (Supardan and colleagues, 2019)."], "quench_ps": 13.8, "partly_crystallised": false, "strongest_bragg_peak_of_the_cations": 0.332, "barriers_ev": {"electrons": 1.043, "holes": 0.083}, "r2scan_gap_at_one_k_point_ev": 1.848, "largest_force_left_ev_angstrom": 0.075, "structure_from_learned_potential": {"lattice_angstrom": [[9.228, 5.328, 0.0], [-9.228, 5.328, 0.0], [0.0, 0.0, 46.642]], "sites_fractional": [["Si", 0.9964, 0.5013, 0.5889], ["Si", 0.1622, 0.8315, 0.5899], ["Si", 0.993, 0.9932, 0.5861], ["Si", 0.1608, 0.3292, 0.5871], ["Si", 0.3299, 0.6652, 0.5901], ["Si", 0.3278, 0.1625, 0.5874], ["Si", 0.4891, 0.4919, 0.5879], ["Si", 0.6622, 0.8325, 0.5878], ["Si", 0.4934, 0.9958, 0.5869], ["Si", 0.6639, 0.3331, 0.5876], ["Si", 0.8268, 0.6624, 0.5879], ["Si", 0.8243, 0.1631, 0.5873], ["C", 0.1641, 0.6657, 0.5758], ["C", 0.327, 0.9953, 0.5745], ["C", 0.1612, 0.1625, 0.5733], ["C", 0.3274, 0.499, 0.5741], ["C", 0.4955, 0.8296, 0.5744], ["C", 0.4963, 0.3303, 0.5738], ["C", 0.6605, 0.6637, 0.5754], ["C", 0.8271, 0.9984, 0.5734], ["C", 0.66, 0.1642, 0.5739], ["C", 0.8307, 0.4993, 0.5741], ["C", 0.9966, 0.8272, 0.5741], ["C", 0.9934, 0.3322, 0.5751], ["Si", 0.1663, 0.6665, 0.5344], ["Si", 0.3317, 0.9989, 0.5338], ["Si", 0.1661, 0.1662, 0.5334], ["Si", 0.3324, 0.5003, 0.5339], ["Si", 0.4992, 0.8323, 0.5338], ["Si", 0.4993, 0.3328, 0.5336], ["Si", 0.6656, 0.6662, 0.534], ["Si", 0.832, 0.9998, 0.5333], ["Si", 0.6655, 0.1662, 0.5335], ["Si", 0.8333, 0.5002, 0.5336], ["Si", 1.0, 0.8319, 0.5337], ["Si", 0.9989, 0.3334, 0.534], ["C", 0.1667, 0.5, 0.5202], ["C", 0.3333, 0.8333, 0.5202], ["C", 0.1667, 1.0, 0.5202], ["C", 0.3333, 0.3333, 0.5202], ["C", 0.5, 0.6667, 0.5202], ["C", 0.5, 0.1667, 0.5202], ["C", 0.6667, 0.5, 0.5202], ["C", 0.8333, 0.8333, 0.5202], ["C", 0.6667, 1.0, 0.5202], ["C", 0.8333, 0.3333, 0.5202], ["C", 0.0, 0.6667, 0.5202], ["C", 0.0, 0.1667, 0.5202], ["Si", 0.1667, 0.5, 0.4796], ["Si", 0.3333, 0.8333, 0.4796], ["Si", 0.1667, 1.0, 0.4796], ["Si", 0.3333, 0.3333, 0.4796], ["Si", 0.5, 0.6667, 0.4796], ["Si", 0.5, 0.1667, 0.4796], ["Si", 0.6667, 0.5, 0.4796], ["Si", 0.8333, 0.8333, 0.4796], ["Si", 0.6667, 1.0, 0.4796], ["Si", 0.8333, 0.3333, 0.4796], ["Si", 0.0, 0.6667, 0.4796], ["Si", 0.0, 0.1667, 0.4796], ["C", 0.1667, 0.6667, 0.4661], ["C", 0.3333, 0.0, 0.4661], ["C", 0.1667, 0.1667, 0.4661], ["C", 0.3333, 0.5, 0.4661], ["C", 0.5, 0.8333, 0.4661], ["C", 0.5, 0.3333, 0.4661], ["C", 0.6667, 0.6667, 0.4661], ["C", 0.8333, 0.0, 0.4661], ["C", 0.6667, 0.1667, 0.4661], ["C", 0.8333, 0.5, 0.4661], ["C", 0.0, 0.8333, 0.4661], ["C", 0.0, 0.3333, 0.4661], ["Si", 0.1667, 0.6667, 0.4256], ["Si", 0.3333, 0.0, 0.4256], ["Si", 0.1667, 0.1667, 0.4256], ["Si", 0.3333, 0.5, 0.4256], ["Si", 0.5, 0.8333, 0.4256], ["Si", 0.5, 0.3333, 0.4256], ["Si", 0.6667, 0.6667, 0.4256], ["Si", 0.8333, 0.0, 0.4256], ["Si", 0.6667, 0.1667, 0.4256], ["Si", 0.8333, 0.5, 0.4256], ["Si", 0.0, 0.8333, 0.4256], ["Si", 0.0, 0.3333, 0.4256], ["C", 1.0, 0.5, 0.4122], ["C", 0.1667, 0.8333, 0.4122], ["C", 0.0, 0.0, 0.4122], ["C", 0.1667, 0.3333, 0.4122], ["C", 0.3333, 0.6667, 0.4122], ["C", 0.3333, 0.1667, 0.4122], ["C", 0.5, 0.5, 0.4122], ["C", 0.6667, 0.8333, 0.4122], ["C", 0.5, 1.0, 0.4122], ["C", 0.6667, 0.3333, 0.4122], ["C", 0.8333, 0.6667, 0.4122], ["C", 0.8333, 0.1667, 0.4122], ["Si", 1.0, 0.5, 0.3716], ["Si", 0.1667, 0.8333, 0.3716], ["Si", 0.0, 0.0, 0.3716], ["Si", 0.1667, 0.3333, 0.3716], ["Si", 0.3333, 0.6667, 0.3716], ["Si", 0.3333, 0.1667, 0.3716], ["Si", 0.5, 0.5, 0.3716], ["Si", 0.6667, 0.8333, 0.3716], ["Si", 0.5, 1.0, 0.3716], ["Si", 0.6667, 0.3333, 0.3716], ["Si", 0.8333, 0.6667, 0.3716], ["Si", 0.8333, 0.1667, 0.3716], ["C", 0.1667, 0.6667, 0.3581], ["C", 0.3333, 0.0, 0.3581], ["C", 0.1667, 0.1667, 0.3581], ["C", 0.3333, 0.5, 0.3581], ["C", 0.5, 0.8333, 0.3581], ["C", 0.5, 0.3333, 0.3581], ["C", 0.6667, 0.6667, 0.3581], ["C", 0.8333, 0.0, 0.3581], ["C", 0.6667, 0.1667, 0.3581], ["C", 0.8333, 0.5, 0.3581], ["C", 0.0, 0.8333, 0.3581], ["C", 0.0, 0.3333, 0.3581], ["H", 0.1667, 0.6667, 0.3351], ["H", 0.3333, 0.0, 0.3351], ["H", 0.1667, 0.1667, 0.3351], ["H", 0.3333, 0.5, 0.3351], ["H", 0.5, 0.8333, 0.3351], ["H", 0.5, 0.3333, 0.3351], ["H", 0.6667, 0.6667, 0.3351], ["H", 0.8333, 0.0, 0.3351], ["H", 0.6667, 0.1667, 0.3351], ["H", 0.8333, 0.5, 0.3351], ["H", 0.0, 0.8333, 0.3351], ["H", 0.0, 0.3333, 0.3351], ["Si", 0.0052, 0.5057, 0.9999], ["Si", 0.1737, 0.8426, 0.9992], ["Si", 0.0073, 0.0104, 0.0009], ["Si", 0.1736, 0.3416, 0.0008], ["Si", 0.3403, 0.6733, 0.9991], ["Si", 0.3389, 0.1727, 0.9992], ["Si", 0.5041, 0.5071, 0.0005], ["Si", 0.6744, 0.8417, 0.9976], ["Si", 0.507, 0.0081, 0.9993], ["Si", 0.6749, 0.3411, 0.0008], ["Si", 0.8423, 0.6742, 0.0015], ["Si", 0.8395, 0.1724, 0.0004], ["C", 0.1715, 0.673, 0.0124], ["C", 0.3406, 0.007, 0.013], ["C", 0.1743, 0.1749, 0.0135], ["C", 0.3373, 0.5066, 0.0143], ["C", 0.5061, 0.8409, 0.0126], ["C", 0.5059, 0.3383, 0.0133], ["C", 0.6727, 0.6739, 0.0129], ["C", 0.8388, 0.0065, 0.0134], ["C", 0.6726, 0.1724, 0.0132], ["C", 0.839, 0.5051, 0.0143], ["C", 0.0072, 0.8429, 0.0142], ["C", 0.0052, 0.3387, 0.0136], ["Si", 0.1675, 0.6679, 0.0534], ["Si", 0.3346, 0.001, 0.0537], ["Si", 0.1682, 0.1681, 0.0541], ["Si", 0.3337, 0.5012, 0.0542], ["Si", 0.5009, 0.8345, 0.0534], ["Si", 0.5008, 0.3339, 0.0539], ["Si", 0.6675, 0.6684, 0.0536], ["Si", 0.8338, 0.0006, 0.0539], ["Si", 0.6673, 0.1672, 0.0541], ["Si", 0.8341, 0.5007, 0.0544], ["Si", 0.0012, 0.835, 0.0542], ["Si", 0.0009, 0.3342, 0.0541], ["C", 0.1667, 0.5, 0.0674], ["C", 0.3333, 0.8333, 0.0674], ["C", 0.1667, 1.0, 0.0674], ["C", 0.3333, 0.3333, 0.0674], ["C", 0.5, 0.6667, 0.0674], ["C", 0.5, 0.1667, 0.0674], ["C", 0.6667, 0.5, 0.0674], ["C", 0.8333, 0.8333, 0.0674], ["C", 0.6667, 1.0, 0.0674], ["C", 0.8333, 0.3333, 0.0674], ["C", 0.0, 0.6667, 0.0674], ["C", 0.0, 0.1667, 0.0674], ["Si", 0.1667, 0.5, 0.108], ["Si", 0.3333, 0.8333, 0.108], ["Si", 0.1667, 1.0, 0.108], ["Si", 0.3333, 0.3333, 0.108], ["Si", 0.5, 0.6667, 0.108], ["Si", 0.5, 0.1667, 0.108], ["Si", 0.6667, 0.5, 0.108], ["Si", 0.8333, 0.8333, 0.108], ["Si", 0.6667, 1.0, 0.108], ["Si", 0.8333, 0.3333, 0.108], ["Si", 0.0, 0.6667, 0.108], ["Si", 0.0, 0.1667, 0.108], ["C", 0.1667, 0.6667, 0.1215], ["C", 0.3333, 0.0, 0.1215], ["C", 0.1667, 0.1667, 0.1215], ["C", 0.3333, 0.5, 0.1215], ["C", 0.5, 0.8333, 0.1215], ["C", 0.5, 0.3333, 0.1215], ["C", 0.6667, 0.6667, 0.1215], ["C", 0.8333, 0.0, 0.1215], ["C", 0.6667, 0.1667, 0.1215], ["C", 0.8333, 0.5, 0.1215], ["C", 0.0, 0.8333, 0.1215], ["C", 0.0, 0.3333, 0.1215], ["Si", 0.1667, 0.6667, 0.162], ["Si", 0.3333, 0.0, 0.162], ["Si", 0.1667, 0.1667, 0.162], ["Si", 0.3333, 0.5, 0.162], ["Si", 0.5, 0.8333, 0.162], ["Si", 0.5, 0.3333, 0.162], ["Si", 0.6667, 0.6667, 0.162], ["Si", 0.8333, 0.0, 0.162], ["Si", 0.6667, 0.1667, 0.162], ["Si", 0.8333, 0.5, 0.162], ["Si", 0.0, 0.8333, 0.162], ["Si", 0.0, 0.3333, 0.162], ["C", 1.0, 0.5, 0.1753], ["C", 0.1667, 0.8333, 0.1753], ["C", 0.0, 0.0, 0.1753], ["C", 0.1667, 0.3333, 0.1753], ["C", 0.3333, 0.6667, 0.1753], ["C", 0.3333, 0.1667, 0.1753], ["C", 0.5, 0.5, 0.1753], ["C", 0.6667, 0.8333, 0.1753], ["C", 0.5, 1.0, 0.1753], ["C", 0.6667, 0.3333, 0.1753], ["C", 0.8333, 0.6667, 0.1753], ["C", 0.8333, 0.1667, 0.1753], ["Si", 1.0, 0.5, 0.2159], ["Si", 0.1667, 0.8333, 0.2159], ["Si", 0.0, 0.0, 0.2159], ["Si", 0.1667, 0.3333, 0.2159], ["Si", 0.3333, 0.6667, 0.2159], ["Si", 0.3333, 0.1667, 0.2159], ["Si", 0.5, 0.5, 0.2159], ["Si", 0.6667, 0.8333, 0.2159], ["Si", 0.5, 1.0, 0.2159], ["Si", 0.6667, 0.3333, 0.2159], ["Si", 0.8333, 0.6667, 0.2159], ["Si", 0.8333, 0.1667, 0.2159], ["C", 0.1667, 0.6667, 0.2294], ["C", 0.3333, 0.0, 0.2294], ["C", 0.1667, 0.1667, 0.2294], ["C", 0.3333, 0.5, 0.2294], ["C", 0.5, 0.8333, 0.2294], ["C", 0.5, 0.3333, 0.2294], ["C", 0.6667, 0.6667, 0.2294], ["C", 0.8333, 0.0, 0.2294], ["C", 0.6667, 0.1667, 0.2294], ["C", 0.8333, 0.5, 0.2294], ["C", 0.0, 0.8333, 0.2294], ["C", 0.0, 0.3333, 0.2294], ["H", 0.1667, 0.6667, 0.2524], ["H", 0.3333, 0.0, 0.2524], ["H", 0.1667, 0.1667, 0.2524], ["H", 0.3333, 0.5, 0.2524], ["H", 0.5, 0.8333, 0.2524], ["H", 0.5, 0.3333, 0.2524], ["H", 0.6667, 0.6667, 0.2524], ["H", 0.8333, 0.0, 0.2524], ["H", 0.6667, 0.1667, 0.2524], ["H", 0.8333, 0.5, 0.2524], ["H", 0.0, 0.8333, 0.2524], ["H", 0.0, 0.3333, 0.2524], ["N", 0.2034, 0.4416, 0.8593], ["N", 0.4966, 0.5484, 0.7618], ["N", 0.9975, 0.5087, 0.7323], ["N", 0.8993, 0.5431, 0.7801], ["Si", 0.0546, 0.4152, 0.8423], ["N", 0.6306, 0.3092, 0.7618], ["Al", 0.9588, 0.4794, 0.6932], ["Al", 0.528, 0.1156, 0.7617], ["N", 0.0138, 0.3182, 0.9132], ["Al", 0.4078, 0.4429, 0.6956], ["Al", 0.6959, 0.3753, 0.8999], ["Si", 0.0234, 0.1894, 0.7494], ["Al", 0.5189, 0.5218, 0.8962], ["N", 0.8088, 0.497, 0.6768], ["N", 0.3176, 0.3784, 0.8091], ["N", 0.1638, 0.3265, 0.6235], ["N", 0.6582, 0.8351, 0.7281], ["N", 0.0517, 0.1305, 0.7829], ["N", 0.3574, 0.67, 0.9627], ["N", 0.2124, 0.0054, 0.6847], ["N", 0.8758, 0.678, 0.9656], ["N", 0.6849, 0.3457, 0.962], ["N", 0.1755, 0.8653, 0.9628], ["N", 0.4448, 0.009, 0.7934], ["Al", 0.8726, 0.7104, 0.8946], ["N", 0.8241, 0.0258, 0.9034], ["N", 0.3513, 0.4962, 0.914], ["Al", 0.5105, 0.8357, 0.9459], ["Si", 0.6968, 0.0069, 0.7336], ["Si", 0.7754, 0.6295, 0.692], ["Al", 0.6897, 0.7245, 0.7522], ["Si", 0.8233, 0.3987, 0.8461], ["N", 0.1472, 0.6928, 0.6877], ["Al", 0.3931, 0.1902, 0.6907], ["Si", 0.862, 0.0104, 0.7879], ["N", 0.9867, 0.8628, 0.9179], ["N", 0.4724, 0.4781, 0.6246], ["N", 0.777, 0.004, 0.8196], ["Si", 0.7259, 0.4014, 0.7909], ["N", 0.6986, 0.2007, 0.9107], ["N", 0.9562, 0.958, 0.6212], ["Si", 0.5586, 0.0274, 0.6949], ["Al", 0.1151, 0.1174, 0.6837], ["Si", 0.6756, 0.8571, 0.8975], ["Si", 0.1648, 0.6726, 0.7266], ["N", 0.9357, 0.0694, 0.6672], ["Al", 0.4963, 0.998, 0.8895], ["N", 0.5229, 0.0031, 0.7319], ["N", 0.5092, 0.8648, 0.6762], ["N", 0.0599, 0.3879, 0.8068], ["N", 0.4067, 0.1706, 0.8454], ["Al", 0.6683, 0.8064, 0.8161], ["Si", 0.6821, 0.1825, 0.9477], ["Al", 0.1713, 0.6752, 0.6456], ["N", 0.9332, 0.7877, 0.6816], ["N", 0.8482, 0.5411, 0.9133], ["Si", 0.0918, 0.7309, 0.8454], ["N", 0.0001, 0.545, 0.8453], ["Al", 0.6277, 0.6358, 0.6405], ["Si", 0.917, 0.176, 0.6919], ["N", 0.1573, 0.8348, 0.6291], ["N", 0.0276, 0.8087, 0.8666], ["N", 0.2485, 0.8268, 0.8271], ["N", 0.688, 0.3399, 0.6242], ["Si", 0.9219, 0.6165, 0.7465], ["Al", 0.179, 0.1764, 0.9429], ["Al", 0.3764, 0.2127, 0.8866], ["Al", 0.1332, 0.9659, 0.8931], ["Al", 0.3383, 0.0108, 0.9439], ["N", 0.7513, 0.2995, 0.8156], ["N", 0.0385, 0.1624, 0.7153], ["N", 0.6112, 0.6183, 0.6805], ["Al", 0.9766, 0.8229, 0.6419], ["N", 0.6825, 0.8642, 0.9615], ["N", 0.8137, 0.6459, 0.6265], ["N", 0.1693, 0.3481, 0.9621], ["N", 0.2952, 0.2875, 0.6717], ["N", 0.4842, 0.4925, 0.9646], ["Al", 0.637, 0.1681, 0.6409], ["N", 0.8189, 0.1531, 0.6255], ["N", 0.5238, 0.8583, 0.9068], ["N", 0.8331, 0.1016, 0.7585], ["N", 0.3403, 0.1767, 0.9611], ["N", 0.1942, 0.1753, 0.9019], ["N", 0.4918, 0.9937, 0.6245], ["Al", 0.3109, 0.8168, 0.7896], ["Al", 0.5076, 0.3488, 0.9488], ["Al", 0.7222, 0.1265, 0.8331], ["N", 0.0122, 0.0134, 0.963], ["N", 0.5072, 0.1247, 0.6728], ["N", 0.764, 0.6059, 0.7311], ["Al", 0.0411, 0.4754, 0.7728], ["N", 0.7437, 0.1092, 0.7023], ["N", 0.2571, 0.6661, 0.76], ["Si", 0.3563, 0.4806, 0.8407], ["N", 0.6057, 0.448, 0.8088], ["Si", 0.0126, 0.8456, 0.9516], ["N", 0.5451, 0.0191, 0.8516], ["N", 0.1626, 0.3786, 0.7582], ["Si", 0.8614, 0.5272, 0.9482], ["N", 0.4941, 0.6384, 0.8217], ["N", 0.8787, 0.2718, 0.8602], ["N", 0.657, 0.8369, 0.6277], ["N", 0.4471, 0.3255, 0.7173], ["Si", 0.494, 0.8423, 0.6401], ["N", 0.3238, 0.1663, 0.6239], ["N", 0.4472, 0.4232, 0.8618], ["Si", 0.8212, 0.4922, 0.6401], ["Si", 0.0097, 0.3462, 0.9484], ["Si", 0.3268, 0.538, 0.7474], ["N", 0.9946, 0.5063, 0.6281], ["Si", 0.8433, 0.006, 0.6371], ["N", 0.6883, 0.7089, 0.8925], ["Al", 0.1915, 0.3568, 0.8952], ["N", 0.518, 0.0248, 0.9601], ["N", 0.7786, 0.8221, 0.7843], ["N", 0.3402, 0.0204, 0.9035], ["Al", 0.3232, 0.0163, 0.645], ["Si", 0.3505, 0.5162, 0.9489], ["N", 0.5232, 0.3544, 0.9106], ["N", 0.9847, 0.3434, 0.6774], ["Si", 0.1548, 0.3098, 0.7936], ["N", 0.843, 0.1829, 0.9614], ["Al", 0.8473, 0.0003, 0.9435], ["Al", 0.5349, 0.735, 0.6993], ["Si", 0.3143, 0.3178, 0.636], ["Si", 0.0944, 0.8302, 0.6975], ["Si", 0.8555, 0.2007, 0.8958], ["Al", 0.5818, 0.423, 0.742], ["N", 0.9889, 0.4856, 0.9625], ["N", 0.0819, 0.7793, 0.7342], ["N", 0.3607, 0.5731, 0.7123], ["N", 0.6938, 0.4129, 0.8623], ["Al", 0.0049, 0.3257, 0.6399], ["Si", 0.4895, 0.5066, 0.7976], ["Si", 0.4134, 0.021, 0.8303], ["Si", 0.5379, 0.3543, 0.8417], ["N", 0.338, 0.6929, 0.6275]]}, "structure_after_r2scan": {"lattice_angstrom": [[9.228, 5.328, 0.0], [-9.228, 5.328, 0.0], [0.0, 0.0, 46.642]], "sites_fractional": [["Si", 0.9965, 0.5, 0.5887], ["Si", 0.1625, 0.8308, 0.5897], ["Si", 0.9932, 0.992, 0.586], ["Si", 0.1616, 0.3285, 0.587], ["Si", 0.3301, 0.6642, 0.5898], ["Si", 0.3283, 0.162, 0.5872], ["Si", 0.489, 0.4905, 0.5878], ["Si", 0.6626, 0.8314, 0.5876], ["Si", 0.4939, 0.9951, 0.5867], ["Si", 0.6642, 0.3319, 0.5874], ["Si", 0.8269, 0.6612, 0.5876], ["Si", 0.8251, 0.162, 0.5871], ["C", 0.1641, 0.6647, 0.5757], ["C", 0.3276, 0.9946, 0.5744], ["C", 0.1614, 0.1617, 0.5732], ["C", 0.3279, 0.4982, 0.574], ["C", 0.4962, 0.8291, 0.5743], ["C", 0.4968, 0.3296, 0.5736], ["C", 0.6608, 0.6629, 0.5753], ["C", 0.8277, 0.9976, 0.5733], ["C", 0.6605, 0.1632, 0.5738], ["C", 0.831, 0.4985, 0.5739], ["C", 0.9968, 0.8264, 0.574], ["C", 0.9938, 0.3313, 0.575], ["Si", 0.1662, 0.6663, 0.5343], ["Si", 0.3318, 0.9987, 0.5338], ["Si", 0.166, 0.1659, 0.5334], ["Si", 0.3325, 0.5002, 0.5338], ["Si", 0.4993, 0.8321, 0.5337], ["Si", 0.4994, 0.3326, 0.5336], ["Si", 0.6655, 0.666, 0.5339], ["Si", 0.832, 0.9997, 0.5332], ["Si", 0.6654, 0.166, 0.5335], ["Si", 0.8334, 0.5001, 0.5336], ["Si", 0.0002, 0.8316, 0.5336], ["Si", 0.999, 0.3333, 0.5339], ["C", 0.1667, 0.5, 0.5202], ["C", 0.3333, 0.8333, 0.5202], ["C", 0.1667, 1.0, 0.5202], ["C", 0.3333, 0.3333, 0.5202], ["C", 0.5, 0.6667, 0.5202], ["C", 0.5, 0.1667, 0.5202], ["C", 0.6667, 0.5, 0.5202], ["C", 0.8333, 0.8333, 0.5202], ["C", 0.6667, 1.0, 0.5202], ["C", 0.8333, 0.3333, 0.5202], ["C", 0.0, 0.6667, 0.5202], ["C", 0.0, 0.1667, 0.5202], ["Si", 0.1667, 0.5, 0.4796], ["Si", 0.3333, 0.8333, 0.4796], ["Si", 0.1667, 1.0, 0.4796], ["Si", 0.3333, 0.3333, 0.4796], ["Si", 0.5, 0.6667, 0.4796], ["Si", 0.5, 0.1667, 0.4796], ["Si", 0.6667, 0.5, 0.4796], ["Si", 0.8333, 0.8333, 0.4796], ["Si", 0.6667, 1.0, 0.4796], ["Si", 0.8333, 0.3333, 0.4796], ["Si", 0.0, 0.6667, 0.4796], ["Si", 0.0, 0.1667, 0.4796], ["C", 0.1667, 0.6667, 0.4661], ["C", 0.3333, 0.0, 0.4661], ["C", 0.1667, 0.1667, 0.4661], ["C", 0.3333, 0.5, 0.4661], ["C", 0.5, 0.8333, 0.4661], ["C", 0.5, 0.3333, 0.4661], ["C", 0.6667, 0.6667, 0.4661], ["C", 0.8333, 0.0, 0.4661], ["C", 0.6667, 0.1667, 0.4661], ["C", 0.8333, 0.5, 0.4661], ["C", 0.0, 0.8333, 0.4661], ["C", 0.0, 0.3333, 0.4661], ["Si", 0.1667, 0.6667, 0.4256], ["Si", 0.3333, 0.0, 0.4256], ["Si", 0.1667, 0.1667, 0.4256], ["Si", 0.3333, 0.5, 0.4256], ["Si", 0.5, 0.8333, 0.4256], ["Si", 0.5, 0.3333, 0.4256], ["Si", 0.6667, 0.6667, 0.4256], ["Si", 0.8333, 0.0, 0.4256], ["Si", 0.6667, 0.1667, 0.4256], ["Si", 0.8333, 0.5, 0.4256], ["Si", 0.0, 0.8333, 0.4256], ["Si", 0.0, 0.3333, 0.4256], ["C", 1.0, 0.5, 0.4122], ["C", 0.1667, 0.8333, 0.4122], ["C", 0.0, 0.0, 0.4122], ["C", 0.1667, 0.3333, 0.4122], ["C", 0.3333, 0.6667, 0.4122], ["C", 0.3333, 0.1667, 0.4122], ["C", 0.5, 0.5, 0.4122], ["C", 0.6667, 0.8333, 0.4122], ["C", 0.5, 1.0, 0.4122], ["C", 0.6667, 0.3333, 0.4122], ["C", 0.8333, 0.6667, 0.4122], ["C", 0.8333, 0.1667, 0.4122], ["Si", 1.0, 0.5, 0.3716], ["Si", 0.1667, 0.8333, 0.3716], ["Si", 0.0, 0.0, 0.3716], ["Si", 0.1667, 0.3333, 0.3716], ["Si", 0.3333, 0.6667, 0.3716], ["Si", 0.3333, 0.1667, 0.3716], ["Si", 0.5, 0.5, 0.3716], ["Si", 0.6667, 0.8333, 0.3716], ["Si", 0.5, 1.0, 0.3716], ["Si", 0.6667, 0.3333, 0.3716], ["Si", 0.8333, 0.6667, 0.3716], ["Si", 0.8333, 0.1667, 0.3716], ["C", 0.1667, 0.6667, 0.3581], ["C", 0.3333, 0.0, 0.3581], ["C", 0.1667, 0.1667, 0.3581], ["C", 0.3333, 0.5, 0.3581], ["C", 0.5, 0.8333, 0.3581], ["C", 0.5, 0.3333, 0.3581], ["C", 0.6667, 0.6667, 0.3581], ["C", 0.8333, 0.0, 0.3581], ["C", 0.6667, 0.1667, 0.3581], ["C", 0.8333, 0.5, 0.3581], ["C", 0.0, 0.8333, 0.3581], ["C", 0.0, 0.3333, 0.3581], ["H", 0.1667, 0.6667, 0.3351], ["H", 0.3333, 0.0, 0.3351], ["H", 0.1667, 0.1667, 0.3351], ["H", 0.3333, 0.5, 0.3351], ["H", 0.5, 0.8333, 0.3351], ["H", 0.5, 0.3333, 0.3351], ["H", 0.6667, 0.6667, 0.3351], ["H", 0.8333, 0.0, 0.3351], ["H", 0.6667, 0.1667, 0.3351], ["H", 0.8333, 0.5, 0.3351], ["H", 0.0, 0.8333, 0.3351], ["H", 0.0, 0.3333, 0.3351], ["Si", 0.0038, 0.5026, 0.9997], ["Si", 0.1719, 0.8393, 0.9992], ["Si", 0.005, 0.0066, 0.0008], ["Si", 0.172, 0.3385, 0.0008], ["Si", 0.3387, 0.6696, 0.9991], ["Si", 0.3369, 0.1694, 0.999], ["Si", 0.5024, 0.5039, 0.0004], ["Si", 0.6724, 0.8382, 0.9977], ["Si", 0.5051, 0.0051, 0.9993], ["Si", 0.6732, 0.3384, 0.0009], ["Si", 0.8405, 0.6708, 0.0014], ["Si", 0.838, 0.1695, 0.0005], ["C", 0.1702, 0.6701, 0.0123], ["C", 0.3391, 0.0044, 0.013], ["C", 0.1724, 0.1718, 0.0133], ["C", 0.3359, 0.5036, 0.0143], ["C", 0.5043, 0.8381, 0.0126], ["C", 0.5043, 0.3355, 0.0132], ["C", 0.6711, 0.6709, 0.0128], ["C", 0.8373, 0.0038, 0.0134], ["C", 0.6712, 0.1699, 0.0131], ["C", 0.8377, 0.5022, 0.0142], ["C", 0.0054, 0.8398, 0.0142], ["C", 0.0039, 0.336, 0.0135], ["Si", 0.1672, 0.6673, 0.0533], ["Si", 0.3344, 0.0005, 0.0537], ["Si", 0.1679, 0.1676, 0.054], ["Si", 0.3335, 0.5007, 0.0542], ["Si", 0.5005, 0.8341, 0.0534], ["Si", 0.5006, 0.3334, 0.0538], ["Si", 0.6672, 0.6677, 0.0535], ["Si", 0.8336, 0.0002, 0.0539], ["Si", 0.6671, 0.1667, 0.054], ["Si", 0.8339, 0.5002, 0.0543], ["Si", 0.0009, 0.8346, 0.0542], ["Si", 0.0007, 0.3338, 0.0541], ["C", 0.1667, 0.5, 0.0674], ["C", 0.3333, 0.8333, 0.0674], ["C", 0.1667, 1.0, 0.0674], ["C", 0.3333, 0.3333, 0.0674], ["C", 0.5, 0.6667, 0.0674], ["C", 0.5, 0.1667, 0.0674], ["C", 0.6667, 0.5, 0.0674], ["C", 0.8333, 0.8333, 0.0674], ["C", 0.6667, 1.0, 0.0674], ["C", 0.8333, 0.3333, 0.0674], ["C", 0.0, 0.6667, 0.0674], ["C", 0.0, 0.1667, 0.0674], ["Si", 0.1667, 0.5, 0.108], ["Si", 0.3333, 0.8333, 0.108], ["Si", 0.1667, 1.0, 0.108], ["Si", 0.3333, 0.3333, 0.108], ["Si", 0.5, 0.6667, 0.108], ["Si", 0.5, 0.1667, 0.108], ["Si", 0.6667, 0.5, 0.108], ["Si", 0.8333, 0.8333, 0.108], ["Si", 0.6667, 1.0, 0.108], ["Si", 0.8333, 0.3333, 0.108], ["Si", 0.0, 0.6667, 0.108], ["Si", 0.0, 0.1667, 0.108], ["C", 0.1667, 0.6667, 0.1215], ["C", 0.3333, 0.0, 0.1215], ["C", 0.1667, 0.1667, 0.1215], ["C", 0.3333, 0.5, 0.1215], ["C", 0.5, 0.8333, 0.1215], ["C", 0.5, 0.3333, 0.1215], ["C", 0.6667, 0.6667, 0.1215], ["C", 0.8333, 0.0, 0.1215], ["C", 0.6667, 0.1667, 0.1215], ["C", 0.8333, 0.5, 0.1215], ["C", 0.0, 0.8333, 0.1215], ["C", 0.0, 0.3333, 0.1215], ["Si", 0.1667, 0.6667, 0.162], ["Si", 0.3333, 0.0, 0.162], ["Si", 0.1667, 0.1667, 0.162], ["Si", 0.3333, 0.5, 0.162], ["Si", 0.5, 0.8333, 0.162], ["Si", 0.5, 0.3333, 0.162], ["Si", 0.6667, 0.6667, 0.162], ["Si", 0.8333, 0.0, 0.162], ["Si", 0.6667, 0.1667, 0.162], ["Si", 0.8333, 0.5, 0.162], ["Si", 0.0, 0.8333, 0.162], ["Si", 0.0, 0.3333, 0.162], ["C", 1.0, 0.5, 0.1753], ["C", 0.1667, 0.8333, 0.1753], ["C", 0.0, 0.0, 0.1753], ["C", 0.1667, 0.3333, 0.1753], ["C", 0.3333, 0.6667, 0.1753], ["C", 0.3333, 0.1667, 0.1753], ["C", 0.5, 0.5, 0.1753], ["C", 0.6667, 0.8333, 0.1753], ["C", 0.5, 1.0, 0.1753], ["C", 0.6667, 0.3333, 0.1753], ["C", 0.8333, 0.6667, 0.1753], ["C", 0.8333, 0.1667, 0.1753], ["Si", 1.0, 0.5, 0.2159], ["Si", 0.1667, 0.8333, 0.2159], ["Si", 0.0, 0.0, 0.2159], ["Si", 0.1667, 0.3333, 0.2159], ["Si", 0.3333, 0.6667, 0.2159], ["Si", 0.3333, 0.1667, 0.2159], ["Si", 0.5, 0.5, 0.2159], ["Si", 0.6667, 0.8333, 0.2159], ["Si", 0.5, 1.0, 0.2159], ["Si", 0.6667, 0.3333, 0.2159], ["Si", 0.8333, 0.6667, 0.2159], ["Si", 0.8333, 0.1667, 0.2159], ["C", 0.1667, 0.6667, 0.2294], ["C", 0.3333, 0.0, 0.2294], ["C", 0.1667, 0.1667, 0.2294], ["C", 0.3333, 0.5, 0.2294], ["C", 0.5, 0.8333, 0.2294], ["C", 0.5, 0.3333, 0.2294], ["C", 0.6667, 0.6667, 0.2294], ["C", 0.8333, 0.0, 0.2294], ["C", 0.6667, 0.1667, 0.2294], ["C", 0.8333, 0.5, 0.2294], ["C", 0.0, 0.8333, 0.2294], ["C", 0.0, 0.3333, 0.2294], ["H", 0.1667, 0.6667, 0.2524], ["H", 0.3333, 0.0, 0.2524], ["H", 0.1667, 0.1667, 0.2524], ["H", 0.3333, 0.5, 0.2524], ["H", 0.5, 0.8333, 0.2524], ["H", 0.5, 0.3333, 0.2524], ["H", 0.6667, 0.6667, 0.2524], ["H", 0.8333, 0.0, 0.2524], ["H", 0.6667, 0.1667, 0.2524], ["H", 0.8333, 0.5, 0.2524], ["H", 0.0, 0.8333, 0.2524], ["H", 0.0, 0.3333, 0.2524], ["N", 0.1998, 0.4316, 0.859], ["N", 0.4961, 0.5442, 0.7616], ["N", 0.9969, 0.5053, 0.7322], ["N", 0.8988, 0.5384, 0.7801], ["Si", 0.0524, 0.4076, 0.8419], ["N", 0.6321, 0.3049, 0.7616], ["Al", 0.9594, 0.4775, 0.6931], ["Al", 0.5299, 0.1113, 0.7619], ["N", 0.0121, 0.3106, 0.9132], ["Al", 0.411, 0.4406, 0.6953], ["Al", 0.6938, 0.3696, 0.8996], ["Si", 0.0211, 0.1846, 0.7494], ["Al", 0.5166, 0.5148, 0.896], ["N", 0.8103, 0.4956, 0.6765], ["N", 0.3167, 0.3743, 0.8087], ["N", 0.1641, 0.3251, 0.6234], ["N", 0.6588, 0.8301, 0.7276], ["N", 0.0502, 0.125, 0.7827], ["N", 0.3558, 0.6647, 0.9626], ["N", 0.212, 0.0027, 0.6843], ["N", 0.8741, 0.6732, 0.9655], ["N", 0.6825, 0.3411, 0.962], ["N", 0.1732, 0.8621, 0.9627], ["N", 0.4439, 0.0023, 0.7932], ["Al", 0.8718, 0.7042, 0.8943], ["N", 0.8203, 0.0191, 0.9039], ["N", 0.3488, 0.4897, 0.9138], ["Al", 0.5073, 0.8309, 0.9461], ["Si", 0.6962, 0.0011, 0.7333], ["Si", 0.7752, 0.6264, 0.6921], ["Al", 0.6889, 0.7202, 0.7522], ["Si", 0.821, 0.3913, 0.8459], ["N", 0.1457, 0.6896, 0.6874], ["Al", 0.3936, 0.1867, 0.6907], ["Si", 0.8609, 0.0046, 0.788], ["N", 0.9861, 0.8566, 0.9176], ["N", 0.4727, 0.4764, 0.6245], ["N", 0.7752, 0.9979, 0.8196], ["Si", 0.7253, 0.3958, 0.791], ["N", 0.6988, 0.1976, 0.911], ["N", 0.9537, 0.9538, 0.6209], ["Si", 0.5588, 0.025, 0.6948], ["Al", 0.116, 0.1154, 0.6839], ["Si", 0.6728, 0.8496, 0.8979], ["Si", 0.1637, 0.6687, 0.7267], ["N", 0.9383, 0.0691, 0.6668], ["Al", 0.4876, 0.9843, 0.889], ["N", 0.5232, 0.9997, 0.7316], ["N", 0.5087, 0.8618, 0.676], ["N", 0.0588, 0.3824, 0.8064], ["N", 0.4056, 0.1634, 0.8454], ["Al", 0.6648, 0.8011, 0.8159], ["Si", 0.6802, 0.1788, 0.9477], ["Al", 0.1712, 0.6733, 0.6453], ["N", 0.933, 0.7844, 0.6814], ["N", 0.8457, 0.5351, 0.9132], ["Si", 0.0898, 0.7232, 0.8449], ["N", 0.9983, 0.5375, 0.8451], ["Al", 0.6284, 0.6336, 0.6404], ["Si", 0.9169, 0.1734, 0.6918], ["N", 0.1571, 0.8332, 0.6288], ["N", 0.0262, 0.8011, 0.8662], ["N", 0.2459, 0.8203, 0.8265], ["N", 0.6892, 0.3375, 0.624], ["Si", 0.9209, 0.6127, 0.7466], ["Al", 0.1765, 0.1706, 0.9427], ["Al", 0.3739, 0.2065, 0.8861], ["Al", 0.1319, 0.9572, 0.8926], ["Al", 0.3355, 0.0056, 0.9437], ["N", 0.7491, 0.2921, 0.8155], ["N", 0.0358, 0.157, 0.7152], ["N", 0.6116, 0.6154, 0.6802], ["Al", 0.977, 0.8209, 0.6419], ["N", 0.6793, 0.8601, 0.9615], ["N", 0.8139, 0.6437, 0.6262], ["N", 0.1673, 0.3434, 0.962], ["N", 0.2955, 0.2844, 0.6718], ["N", 0.4806, 0.486, 0.9644], ["Al", 0.638, 0.1657, 0.6408], ["N", 0.8197, 0.1513, 0.6253], ["N", 0.5206, 0.85, 0.9071], ["N", 0.8309, 0.0945, 0.7584], ["N", 0.3384, 0.172, 0.961], ["N", 0.1912, 0.1683, 0.9017], ["N", 0.4923, 0.9919, 0.6243], ["Al", 0.3106, 0.81, 0.7893], ["Al", 0.5051, 0.3434, 0.9485], ["Al", 0.7195, 0.1192, 0.8332], ["N", 0.0084, 0.008, 0.9629], ["N", 0.5071, 0.1217, 0.6725], ["N", 0.7636, 0.6021, 0.7308], ["Al", 0.0388, 0.4697, 0.7726], ["N", 0.7436, 0.1049, 0.702], ["N", 0.2581, 0.6614, 0.7594], ["Si", 0.3542, 0.474, 0.8405], ["N", 0.6036, 0.4411, 0.8087], ["Si", 0.0099, 0.8405, 0.9513], ["N", 0.5418, 0.0085, 0.8515], ["N", 0.1624, 0.3737, 0.7578], ["Si", 0.8592, 0.5227, 0.948], ["N", 0.4928, 0.6326, 0.8217], ["N", 0.8758, 0.2649, 0.8604], ["N", 0.6572, 0.8354, 0.6276], ["N", 0.4503, 0.3237, 0.7168], ["Si", 0.494, 0.8405, 0.6399], ["N", 0.3241, 0.1651, 0.6237], ["N", 0.4441, 0.4153, 0.8617], ["Si", 0.8218, 0.49, 0.6399], ["Si", 0.0081, 0.3414, 0.9483], ["Si", 0.3265, 0.5341, 0.7471], ["N", 0.9944, 0.5043, 0.6278], ["Si", 0.8438, 0.0047, 0.637], ["N", 0.6862, 0.7019, 0.8926], ["Al", 0.1893, 0.3487, 0.8949], ["N", 0.5162, 0.0211, 0.96], ["N", 0.7773, 0.8162, 0.7844], ["N", 0.3366, 0.0127, 0.9033], ["Al", 0.3233, 0.0147, 0.6447], ["Si", 0.3479, 0.5109, 0.9487], ["N", 0.5209, 0.3475, 0.9105], ["N", 0.9836, 0.3407, 0.6772], ["Si", 0.154, 0.3049, 0.7931], ["N", 0.8412, 0.1788, 0.9615], ["Al", 0.8437, 0.998, 0.944], ["Al", 0.5343, 0.7312, 0.6991], ["Si", 0.3146, 0.3159, 0.6362], ["Si", 0.0943, 0.8273, 0.6975], ["Si", 0.8528, 0.1942, 0.8959], ["Al", 0.5817, 0.4185, 0.7422], ["N", 0.9856, 0.4796, 0.9623], ["N", 0.081, 0.7755, 0.734], ["N", 0.3614, 0.5682, 0.7119], ["N", 0.6924, 0.4069, 0.8621], ["Al", 0.0048, 0.323, 0.6398], ["Si", 0.4887, 0.5015, 0.7974], ["Si", 0.411, 0.013, 0.8302], ["Si", 0.5362, 0.3471, 0.8415], ["N", 0.3381, 0.6915, 0.6272]]}, "definitions": "The barrier for holes is the channel's valence edge less the insulator's, and that for electrons is the insulator's conduction edge less the channel's. By our own rule, the glass's valence edge passes over one filled level for every 20 anions, which in oxides usually puts it 0.2 to 0.7 eV under the highest, and with nitrogen can put it further. Its conduction edge passes over up to as many empty levels that are spread over fewer than ten atoms.", "run_times": ["r²SCAN and HSE06 on the channel's crystal (8 atoms): 8 s on 16 vCPUs (Intel Xeon).", "melt, quench and vibrations of the glass with PET-MAD, 6 runs (130 atoms): 1,259 to 3,785 s each on 4 vCPUs (AMD EPYC, Intel Xeon).", "r²SCAN relaxation of the glass in the DFT code, 5 runs (130 atoms): 117 to 394 s each on 16 vCPUs (AMD EPYC, Intel Xeon).", "levels of the glass in the DFT code, once with HSE06 and twice with dielectric-dependent PBE0, 5 runs (130 atoms): 137 to 277 s each on 16 vCPUs (AMD EPYC, Intel Xeon).", "r²SCAN relaxation of the glass in the DFT code, with no result: 255 s on 16 vCPUs (Intel Xeon).", "melt and quench of the insulator on the channel with PET-MAD, 10 runs (306 atoms): 851 to 1,942 s each on 16 vCPUs (AMD EPYC, Intel Xeon).", "r²SCAN relaxation of the stack in the DFT code, 10 runs (402 atoms): 151 to 547 s each on 16 vCPUs (AMD EPYC, Intel Xeon)."]}